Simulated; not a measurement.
{"formula": "LaCO", "space_group": "C2/m", "property": "point defect", "of": {"defect": "F on O's site"}, "method": {"name": "r²SCAN supercell at one k-point, searched from several starting structures in PBEsol, corrected for its size, and set against HSE06's band edges", "program": "VASP 6.6.1, with our DFT code for the band edges and the permittivity, and pydefect 0.10.1 for the correction", "known_error": "Twenty donors' levels were 0.15 eV from measured ones on average, but the seven deeper than 0.1 eV were 0.4 off and the worst 1.4; formation energies were 0.5 eV off for Schottky and Frenkel pairs, nearly all in halides, and a like calculation of neutral oxygen vacancies was 0.8 eV off."}, "notes": ["Charges from +1 to −1 were calculated, in a supercell of 48 atoms whose images lie 9.7 Å apart. There, at one mean-value k-point, away from Γ, VASP relaxed ten defect structures with PBEsol, and then, with r²SCAN, the best at each charge that the defect held. A relaxation stops, often at its first step in the second functional, once it is predicted to gain under 4 meV more in the first or 8 meV in the second, and that gain is counted. One that runs out of steps may have up to 50 meV left. The size correction (after Kumagai and Oba) uses a static permittivity of 12.9 to 15.1 by axis.", "The remaining notes are on the crystal's structure and ground state.", "The gap in r²SCAN is typically 20 to 30% too narrow, by our tests."], "caution": "Some of these results are doubtful; see the notes after them.", "values": {"host_band_gap_eV": 4.42, "stable_charges": [1, 0], "further_charges_may_be_stable": true, "transition_levels": [{"charges": "+1/0", "above_valence_band_eV": null, "below_conduction_band_eV": null}], "formation_energy_with_fermi_level_at_valence_band_top_eV": {"+1": -3.31, "0": null}, "formation_energy_with_fermi_level_in_mid_gap_eV": -1.1, "growth_for_these_energies": {"favours_the_defect": "most", "chemical_potentials_from_elements_at_0_K_eV": {"F": -6.06, "O": -5.59}, "in_equilibrium_with": ["the phases into which the crystal would decompose, in its place", "solid LaC₄ from our own calculations", "solid LaC₂ from the Materials Project", "solid La₂O₃ from the Materials Project", "solid LaOF from the Materials Project"]}}, "structure": {"cell": {"a": 7.087, "b": 4.003, "c": 7.351, "beta": 95.47}, "sites": [["La", "4i", 0.184, 0, 0.2077], ["C", "4i", 0.4594, 0, 0.5718], ["O", "4i", 0.1524, 0, 0.8794]], "relaxed_in": "r²SCAN", "starting_structure": "a calculated one from the Materials Project"}, "ground_state": {"method": "r²SCAN", "program": "our DFT code", "energy_above_hull_meV_per_atom": 34, "magnetic_order": "none"}, "notes_on_the_results": {"notes": ["Aligned by the mean electrostatic potential, HSE06's valence-band top lies 0.63 eV below r²SCAN's, and its conduction-band bottom 0.38 eV above r²SCAN's, whose gap is 3.41 eV with the supercell's settings. Unless it is said below, a deep level stays put while those edges move, so its depth changes by that edge's shift.", "The level (+1/0) isn't settled: at a charge of 0, the search for a trapped electron found only one that has at most a quarter of its orbital on any one atom, and whose depth this method can't give. Such a carrier can still be a small polaron that one atom shares with its neighbours. By r²SCAN or r²SCAN+rVV10, with the self-interaction taken out, most that we examined had over two thirds of their orbital on seven atoms. It isn't known whether the defect can turn negative.", "At a charge of +1, it has 4 La at 2.51 to 2.55 Å and 3 O at 2.86 Å, where O had 4 La at 2.40 to 2.43 Å and 3 O at 2.93 Å.", "These energies put the crystal 34 meV per atom above its competing phases of other formulas, so it is taken as level with them, which narrows the chemical potentials' range or fixes them.", "Much of the conduction-band bottom lies on La, whose 4f levels r²SCAN misplaces, so the defect's levels are less sure than usual. At a charge of −1 the extra electrons spread widely from each of the search's usual starting structures that settled in PBEsol, whose conduction band lies too low. So four distorted starting structures were relaxed again at a k-point where that band lies 0.21 eV higher. None gave a settled structure with those electrons localised in the gap. A DX centre isn't ruled out.", "These further numbers aren't settled. A state at a charge of −1 isn't counted, since some of the charge is in a band. If it is counted, then by r²SCAN's own states, at +1 and −1, (+1/−1) lies 0.16 eV below the conduction-band bottom. A carrier in a wide orbital is counted from its band edge there, and moves with it from r²SCAN to HSE06. The energy of an electron in a wide orbital depends on the cell. At its one k-point, the perfect crystal's lowest empty level lies 0.04 eV above the conduction-band bottom. At a charge of 0 the search for a trapped electron found one that is bound by 0.72 eV, but only 18% of it lies on its leading atom. The distortion that traps the electron costs 0.66 eV, so that its light would peak at 3.04 eV.", "These numbers aren't settled, and are only for information. With the Fermi level at the valence-band top, the formation energy came out at 1.00 eV or less at a charge of 0. A bound isn't a run's energy, but that of the next charge with a weakly bound carrier added.", "F₂ and O₂ are taken as no richer than at 1000 K and 1 bar, and all else is at 0 K. With the Fermi level less than 3.31 eV above the valence-band top its energy is below zero, so it would form until it had pushed the Fermi level back.", "Only the nearest neighbours are listed, so longer bonds may be left out. HSE06 often makes so wide a gap too narrow, by a few tenths of an eV or, in the widest, by over 2 eV, so levels may lie further from one edge or both than is given, and one just inside the true gap may be missed. The edges' error also passes into the formation energies of charged states, and of those with a shallow or localised carrier."]}, "run_times": {"this_property": ["Our DFT code, r²SCAN single point (6 atoms, 96 k-points): 7 s on 4 vCPUs (AMD EPYC).", "Our DFT code, HSE06 single point with band energies (6 atoms, 50 k-points, bands at 3 k-points): 30 s on 16 vCPUs (AMD EPYC).", "Our DFT code, r²SCAN single point with band energies (6 atoms, 192 k-points, bands at 4 k-points): 9 s on 4 vCPUs (AMD EPYC).", "Our DFT code, r²SCAN DFPT Γ-point phonons, permittivity and Born charges with their ground state (6 atoms, 96 k-points, further k-points of its own for the field's response): 13 s on 16 vCPUs (AMD EPYC).", "pydefect, finite-size charge corrections, 18 runs: 2 to 4 s each on 4 vCPUs, summing to 40 s.", "Its runs, timed or not, include those on the perfect crystal, and any on an element, but not those behind its hull of competing phases."]}}